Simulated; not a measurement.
{"formula": "In2S3", "space_group": "Cm", "property": "piezoelectric response", "method": {"name": "r²SCAN+rVV10, from the Berry phases and stresses of strained cells, the Born charges and the vibrations at Γ, at 0 K, with the response to a field in r²SCAN", "program": "dft", "known_error": "In our tests of r²SCAN on three crystals like wurtzite, d₃₃ was 2 to 20% from the measured one, and a soft crystal's coefficients, or those whose electrons' and atoms' parts largely cancel, can be much further off."}, "notes": ["The coefficients are the independent ones of one domain, in Voigt's notation, with x along a and y in the plane of a and b. e is for a held strain, and d for a free crystal. Both change sign in the inverted crystal.", "The remaining notes are on the crystal's structure and ground state.", "The gap in r²SCAN+rVV10 is typically 20 to 30% too narrow, by our tests."], "structure": {"cell": {"a": 6.677, "b": 3.782, "c": 9.303, "beta": 104.37}, "sites": [["In", "2a", 0, 0, 0], ["In", "2a", 0.182, 0, 0.5982], ["S", "2a", 0.3723, 0, 0.1347], ["S", "2a", 0.5312, 0, 0.799], ["S", "2a", 0.8062, 0, 0.4641]], "relaxed_in": "r²SCAN+rVV10", "starting_structure": "a calculated one from the Alexandria database"}, "values": {"largest_longitudinal_e_C_per_m2": null, "largest_longitudinal_d_pC_per_N": null, "largest_shear_d_pC_per_N": null, "size_of_hydrostatic_d_pC_per_N": null, "largest_longitudinal_g_mV_m_per_N": null, "largest_thickness_coupling_k2_percent": null, "largest_shear_thickness_coupling_k2_percent": null, "largest_clamped_film_e31f_C_per_m2": null, "largest_harvesting_figure_GPa": null, "e_C_per_m2": null, "d_pC_per_N": null}, "ground_state": {"method": "r²SCAN+rVV10", "program": "dft", "energy_above_hull_meV_per_atom": 27, "magnetic_order": "none"}, "notes_on_the_results": {"notes": ["No reliable coefficients were found. With the atoms free, the lowest eigenvalue of the elastic constants, which counts a shear's constant twice, is −60.6 GPa, and still −26.8 GPa with the vibrations and strains stiffened by their likely error, so in this method the structure is mechanically unstable. The lowest eigenvalue belongs to a strain in the proportions ε₄ = 0.1, ε₆ = 1, with x along a and y in the plane of a and b. What the strained cells gave in r²SCAN+rVV10 follows. Those numbers are for a cell that is held in this shape, and don't count as results. Elastic constants, with the atoms free and no field: C₁₁ = 101, C₁₂ = 40.7, C₁₃ = 12.2, C₂₂ = 116, C₂₃ = 13.7, C₃₃ = 35.7, C₄₄ = 10.6, C₅₅ = 11.7, C₆₆ = −30.0, C₁₅ = 2.9, C₂₅ = 2.9, C₃₅ = 1.1 and C₄₆ = −3.4 GPa. Piezoelectric stress coefficients, with x along a and y in the plane of a and b: e₁₁ = 1.24, e₁₂ = 0.40, e₁₃ = 0.39, e₁₅ = −0.13, e₂₄ = 0.28, e₂₆ = 6.40, e₃₁ = −0.02, e₃₂ = −0.27, e₃₃ = −0.02 and e₃₅ = 0.18 C/m².", "The remaining notes are on the crystal's structure and ground state.", "The crystal lies 27 meV per atom above another structure of this formula, a measured one (COD 4000813) in space group I4_1/amd."]}, "run_times": {"this_property": ["r²SCAN+rVV10 finite-difference Γ-point phonons with their ground state (5 atoms, 144 k-points): 26 s on 16 vCPUs (AMD EPYC).", "r²SCAN DFPT permittivity and Born charges with their ground state (5 atoms, 144 k-points, further k-points of its own for the field's response): 18 s on 16 vCPUs (AMD EPYC).", "r²SCAN+rVV10 single point with Berry-phase polarisation, 3 runs (5 atoms, 9×9×9 k-mesh): 17 to 19 s each on 4 vCPUs (AMD EPYC), summing to 55 s.", "r²SCAN+rVV10 single point with Berry-phase polarisation, 6 runs (5 atoms, 9×9×9 k-mesh): 8 to 15 s each on 16 vCPUs (AMD EPYC), summing to 67 s.", "Together these used 33 vCPU-minutes."]}}